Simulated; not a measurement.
{"formula": "ThOs4As12", "space_group": "Im-3", "property": "lattice thermal conductivity", "of": {"temperature_K": 600}, "method": {"name": "the phonons' Boltzmann equation with three-phonon, four-phonon and isotope scattering, and wave-like tunnelling between branches, on forces from r²SCAN", "program": "The DFT code, phono3py 4.13 and FourPhonon 1.3, with our own scripts for the force constants and the isotopes' scattering", "known_error": "In our test of r²SCAN near 300 K on 44 crystals that are bonded in three dimensions, it lay typically 13% above single crystals' measured values and 50% above polycrystals', and one in ten was off by a factor of 2. Our tests used an earlier version of our scripts."}, "notes": ["The crystal is taken as perfectly ordered, and any mixing of its elements on one kind of site, as in a solid solution, would usually lower the conductivity, and greatly if their masses differ widely.", "The conductivity is a mean over directions, for the perfect lattice as it is at 0 K, whether or not that survives to this temperature.", "The force constants were fitted to the forces in 52 randomly displaced supercells, with Born charges found by perturbation theory with r²SCAN.", "The strongest bonds set the cubic forces' share, which says little of a loosely held atom.", "The carriers' medians are weighted by the heat that each mode carries, and that of the free path needn't be the product of the other two. These medians follow whichever modes still carry the heat, so more scattering can raise them.", "Branches are counted from the lowest at each wavevector.", "The phonons' mesh has 343 wavevectors, and a listed mode's share of the heat is that of all its equivalent wavevectors together. The modes nearest Γ also stand for the longer waves that the mesh misses, so their shares, and those of the lowest frequencies, depend on the mesh.", "Tunnelling between branches is in the conductivity, and is left out of the shares of the heat and of the medians.", "Wavevectors q are in the reciprocal axes of the conventional cell.", "The vibrations are calculated without spin–orbit coupling, which can shift them with such heavy atoms."], "structure": {"cell": {"a": 8.56}, "sites": [["Th", "2a", 0, 0, 0], ["Os", "8c", 0.25, 0.25, 0.25], ["As", "24g", 0, 0.1487, 0.347]], "relaxed_in": "r²SCAN", "starting_structure": "a calculated one from the Materials Project"}, "values": {"conductivity_W_per_m_K": 2.8, "isotopically_pure_conductivity_W_per_m_K": 2.8, "conductivity_in_100_nm_grains_W_per_m_K": 2.1, "frequency_below_which_heat_is_carried_in_100_nm_grains_cm-1": {"50%": 79, "90%": 196}, "percent_of_heat_by_the_lowest_three_branches_in_100_nm_grains": 27, "lattice_thermal_diffusivity_mm2_per_s": 1.3, "isochoric_heat_capacity_MJ_per_m3_K": 2.2, "heat_carriers": {"median_free_path_nm": 15, "median_speed_km_per_s": 2.6, "median_lifetime_ps": 6.0, "percent_of_heat_capacity_that_carries_half_the_heat": 1.2}, "frequency_below_which_heat_is_carried_cm-1": {"50%": 71, "90%": 160}, "percent_of_heat_by_frequency_cm-1": {"0 to 50": 40, "50 to 100": 30, "100 to 150": 19, "150 to 200": 4, "200 to 250": 2, "250 to 300": 5}, "percent_of_heat_by_branch": {"1": 15, "2": 12, "3": 14, "4": 12, "5": 10, "6": 7, "7 to 51": 30}, "modes_that_carry_the_most_heat": [{"branch": 1, "at": "q = (1/7, 1/7, 0)", "equivalent_wavevectors": 12, "frequency_cm-1": 23, "speed_km_per_s": 2.7, "lifetime_ps": 54, "percent_of_heat": 12.6}, {"branch": 3, "at": "q = (1/7, 1/7, 0)", "equivalent_wavevectors": 12, "frequency_cm-1": 40, "speed_km_per_s": 4.4, "lifetime_ps": 19, "percent_of_heat": 12.4}, {"branch": 2, "at": "q = (1/7, 1/7, 0)", "equivalent_wavevectors": 12, "frequency_cm-1": 27, "speed_km_per_s": 3.2, "lifetime_ps": 29, "percent_of_heat": 9.7}, {"branch": 6, "at": "q = (2/7, 1/7, 1/7)", "equivalent_wavevectors": 24, "frequency_cm-1": 78, "speed_km_per_s": 3.9, "lifetime_ps": 4.4, "percent_of_heat": 3.4}, {"branch": 5, "at": "q = (3/7, 1/7, 2/7)", "equivalent_wavevectors": 24, "frequency_cm-1": 73, "speed_km_per_s": 2.8, "lifetime_ps": 6.1, "percent_of_heat": 2.0}, {"branch": 4, "at": "q = (3/7, 2/7, 1/7)", "equivalent_wavevectors": 24, "frequency_cm-1": 69, "speed_km_per_s": 2.6, "lifetime_ps": 7.2, "percent_of_heat": 2.0}, {"branch": 4, "at": "q = (3/7, 1/7, 2/7)", "equivalent_wavevectors": 24, "frequency_cm-1": 70, "speed_km_per_s": 2.5, "lifetime_ps": 6.7, "percent_of_heat": 1.8}, {"branch": 4, "at": "q = (4/7, 1/7, 1/7)", "equivalent_wavevectors": 24, "frequency_cm-1": 74, "speed_km_per_s": 2.4, "lifetime_ps": 7.5, "percent_of_heat": 1.7}], "heat_capacity_weighted_anharmonic_linewidth_percent_of_frequency": 1.7, "cubic_forces_at_classical_thermal_displacements_percent_of_harmonic": 18, "four_phonon_percent_of_heat_carrying_phonons_scattering": 9, "tunnelling_percent_of_conductivity": 8}, "ground_state": {"method": "r²SCAN", "program": "dft", "energy_above_hull_meV_per_atom": 0, "magnetic_order": "none"}, "notes_on_the_results": {"notes": ["The isotopes' scattering is by Tamura's formula, with each atom's density of modes from our own sum over 19,607 wavevectors, in place of phono3py's widths. The Boltzmann equation's time includes two further solutions that were made as checks.", "The conductivity may not be converged, since in the relaxation-time approximation it changes by 19% between a coarser mesh of phonons and this one.", "The conductivity would be 13% higher without four-phonon scattering, and unchanged in the relaxation-time approximation.", "Our own correction for the longest sound waves, which phono3py's mesh samples poorly, gives 14% of the conductivity.", "The grains' walls are taken to scatter every phonon. The conductivity in grains includes 0.21 W/(m K) of tunnelling, which was calculated again with the walls' scattering added to the modes' widths.", "Tunnelling isn't calculated again for the mean values without four-phonon scattering and with one isotope of each element, but is held at 0.21 W/(m K).", "By the fitted force constants, the lowest optical mode at Γ is 44 cm⁻¹, with 80% of its kinetic energy on Th and 10% on Os; and the lowest mode of the waves that double the cell, at N, is 39 cm⁻¹, moving the atoms mostly across the wavevector, with 90% of its kinetic energy on Th. Under 40 cm⁻¹ the fit can be off by tens of cm⁻¹, and can hide a weak instability. A mode can be low because its atoms are heavy, so these shares needn't show which atom is held most loosely.", "A separate calculation of its harmonic spectrum, by frozen waves, found no imaginary mode at its own wavevectors.", "The remaining notes are on the crystal's structure and ground state.", "At its size, the gap in r²SCAN is typically 20 to 40% too narrow, by our tests, and can be under half the real one."]}, "run_times": {"this_property": ["Drawing of randomly displaced supercells: 2 s on 4 vCPUs (AMD EPYC).", "r²SCAN single point, 56 runs: from 13 s (68 atoms, 4 k-points) to 63 s (85 atoms, 12 k-points) on 16 vCPUs (AMD EPYC), summing to 28 min.", "r²SCAN DFPT permittivity and Born charges with their ground state (17 atoms, 5×5×5 k-mesh, further k-points of its own for the field's response): 41 s on 16 vCPUs (AMD EPYC).", "phono3py and FourPhonon, phonon Boltzmann transport with three-phonon scattering and randomly sampled four-phonon processes, after a fit of force constants to given forces (17 atoms, 343 three-phonon q-points): 1.7 min on 16 vCPUs (AMD EPYC).", "Together these used 8.1 vCPU-hours."]}}